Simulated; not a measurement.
{"formula": "CsLiSr2I6", "space_group": "R3", "property": "electric field gradients and quadrupole couplings", "method": {"name": "r²SCAN+rVV10", "program": "dft", "known_error": "In our tests on 74 crystals, 83 quadrupole couplings of various elements lay typically 10% from the measured ones, and within 25% four times in five, though small ones can be far off."}, "notes": ["The gradients are for atoms at rest. Vzz is the tensor's principal value of largest size. A coupling is the size of eQVzz/h, for the isotope's tabulated quadrupole moment Q (Stone, IAEA, INDC(NDS)-0833, 2021). A site's number counts its element's sites in the structure's order.", "Spin–orbit coupling is left out, which can move the gradients at and beside I. In our tests it moved some heavy elements' by next to nothing, and Bi's in Bi₂Se₃ by over half.", "The remaining notes are on the crystal's structure and ground state.", "The gap of a halide in r²SCAN+rVV10 is typically 25 to 35% too narrow, by our tests.", "With spin–orbit coupling a gap in r²SCAN+rVV10 is usually too narrow, so it needn't be nearer the real one than the gap without."], "structure": {"cell": {"a": 8.347, "c": 22.401}, "sites": [["Cs", "3a", 0, 0, 0], ["Li", "3a", 0, 0, 0.4551], ["Sr", "3a", 0, 0, 0.2709], ["Sr", "3a", 0, 0, 0.7912], ["I", "9b", -0.0134, 0.325, 0.8693], ["I", "9b", 0.0171, 0.5824, 0.0395]], "relaxed_in": "r²SCAN+rVV10", "starting_structure": "a calculated one from the Alexandria database"}, "values": {"sites": {"Cs": {"Vzz_1e21_V_per_m2": 5.02, "asymmetry": 0.0, "isotope": "133Cs", "quadrupole_coupling_size_MHz": 0.417, "highest_NQR_line_MHz": 0.089}, "Li": {"Vzz_1e21_V_per_m2": 0.0}, "Sr1": {"Vzz_1e21_V_per_m2": -0.012, "asymmetry": 0.0, "isotope": "87Sr", "quadrupole_coupling_size_MHz": 0.091, "highest_NQR_line_MHz": 0.015}, "Sr2": {"Vzz_1e21_V_per_m2": 0.17, "asymmetry": 0.0, "isotope": "87Sr", "quadrupole_coupling_size_MHz": 1.25, "highest_NQR_line_MHz": 0.209}, "I1": {"Vzz_1e21_V_per_m2": -9.4, "asymmetry": 0.41, "Vzz_axis": "at 84° to its shortest bond (to Li)", "isotope": "127I", "quadrupole_coupling_size_MHz": 156, "highest_NQR_line_MHz": 45.5}, "I2": {"Vzz_1e21_V_per_m2": 11.1, "asymmetry": 0.47, "Vzz_axis": "towards a neighbouring Sr", "isotope": "127I", "quadrupole_coupling_size_MHz": 184, "highest_NQR_line_MHz": 53.1}}}, "ground_state": {"method": "r²SCAN+rVV10", "program": "dft", "energy_above_hull_meV_per_atom": 79, "magnetic_order": "none"}, "notes_on_the_results": {"notes": ["By Löwdin's projections, I1's p orbital along the axis of Vzz holds 1.85 electrons, and the two across it 1.80 each on average; I2's p orbital along the axis of Vzz holds 1.76 electrons, and the two across it 1.84 each on average. These counts move charge from anions to cations, so they compare only between sites with like neighbours, and to about 0.03 electron. In our tests an imbalance of under 0.2 electron followed the gradient poorly.", "At Li, Vzz is under 0.005 in size, and is counted as zero."]}, "run_times": {"this_property": ["r²SCAN+rVV10 single point with electric field gradients (10 atoms, 98 k-points): 85 s on 4 vCPUs (Intel Xeon).", "r²SCAN+rVV10 single point (10 atoms, 98 k-points): 2.0 min on 4 vCPUs (Intel Xeon).", "Together these used 14 vCPU-minutes."]}}